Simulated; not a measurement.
{"formula": "Sr2EuV2O8", "space_group": "R-3m", "property": "magnetocrystalline anisotropy and orbital moments", "method": {"name": "r²SCAN with spin–orbit coupling, by second variation with a local stand-in for r²SCAN's exchange–correlation kernel in the spins' response, and then self-consistently", "program": "dft", "known_error": "On insulators of Gd and Eu in our tests, the results that passed our checks missed the measured anisotropy by up to 0.4 meV for each such atom."}, "notes": ["These values belong to the calculated collinear order, which may well not be the real one, and another order would have others.", "The finest k-mesh has 864 points, with 107 empty bands and a smearing of 0.05 eV.", "The remaining notes are on the crystal's structure and ground state.", "r²SCAN can make the volume of a compound of divalent Eu 5% too small.", "r²SCAN puts europium's filled 4f states too high, so the real gap may be much wider than r²SCAN's.", "r²SCAN can choose the wrong magnetic order, or give one to a crystal that really has none."], "caution": "The crystal's structure or ground state is in some doubt; see the notes after the results.", "structure": {"cell": {"a": 5.6, "c": 20.042}, "sites": [["Sr", "6c", 0, 0, 0.2013], ["Eu", "3a", 0, 0, 0], ["V", "6c", 0, 0, 0.4052], ["O", "6c", 0, 0, 0.3206], ["O", "18h", 0.1665, 0.8335, 0.1005]], "relaxed_in": "r²SCAN", "starting_structure": "a calculated one from the Open Quantum Materials Database"}, "values": {"anisotropy_constant_MJ_per_m3": null}, "ground_state": {"method": "r²SCAN", "program": "dft", "energy_above_hull_meV_per_atom": 16, "magnetic_order": "ferromagnetic", "kind_of_order_is_decided_in_this_method": false}, "notes_on_the_results": {"notes": ["None of the figures below is given as a value, since in r²SCAN Eu's f shell has an orbital moment of 0.34 μB against its spin, so it isn't just half filled, and semilocal functionals misjudge f levels that lie so near the Fermi level.", "Spin–orbit coupling is added to the collinear state by second variation, and then self-consistently. In r²SCAN the spin moments within atomic spheres are Eu 6.70, V 0.06 μB. The net spin moment gives μ₀M = 0.45 T. Without spin–orbit coupling, and on a rough k-mesh, the gap is about 0.3 eV. With the coupling, the narrowest in the self-consistent runs is 0.09 eV.", "The spins come out lying in the plane at right angles to c. Along c they cost 6.58 meV per magnetic atom more, so K = −5.81 MJ/m³, to within about 0.18 from the k-points and their smearing.", "Orbital moments within atomic spheres, in second variation, with the spins along c and then along a, and positive where parallel to the atom's spin: Eu −0.131 and −0.343; V −0.004 and −0.001 μB.", "The remaining notes are on the crystal's structure and ground state.", "The magnetic order is undecided, since the lowest states are too close to rank with confidence.", "The gap depends on the order: in r²SCAN and on the same k-points, another state, with opposed spins and no net moment, has a gap that is 0.05 eV wider."]}, "run_times": {"this_property": ["r²SCAN single point with force-theorem magnetic anisotropy (13 atoms, 108 k-points, spin-polarised): 85 s on 4 vCPUs (Intel Xeon).", "r²SCAN single point with force-theorem magnetic anisotropy (13 atoms, 108 k-points, 864-point k-mesh for the non-self-consistent bands, spin-polarised): 75 s on 16 vCPUs (Intel Xeon).", "pymatgen, Ewald sums of magnetic dipoles: 1 s on 4 vCPUs (AMD EPYC).", "r²SCAN+SOC single point, 2 runs (13 atoms, 864 k-points): 8.5 to 23 min each on 16 vCPUs (Intel Xeon).", "r²SCAN+SOC single point, with its SCF unconverged (13 atoms, 864 k-points): 47 min on 16 vCPUs (Intel Xeon).", "Together these used 21 vCPU-hours."]}}